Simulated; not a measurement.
{"formula": "SrEuPBr", "space_group": "R3m", "property": "magnetic ground state among collinear orders", "method": {"name": "r²SCAN+rVV10", "program": "dft", "known_error": "On compounds whose moments are Eu's in our tests, it told rightly whether a magnet has a net moment or is an antiferromagnet in 40 of 65, gave a net moment to 25 of the 51 antiferromagnets, and gave moments to all 6 that have no magnetic order. Its competing phases and elements may have used any of our builds. Put on one zero, their energies agreed within 0.13 meV per atom in nine of ten, but about one magnetic run in fifty ended in another state."}, "notes": ["The moments are spins alone, and a site's is that within a sphere whose radius is about 0.4 of its atom's shortest bond.", "The polarisation is averaged over about 0.1 eV.", "r²SCAN can make the volume of a compound of divalent Eu 5% too small."], "caution": "Some of these results are doubtful; see the notes after them.", "structure": {"cell": {"a": 4.369, "c": 21.711}, "sites": [["Sr", "3a", 0, 0, 0], ["Eu", "3a", 0, 0, 0.4756], ["P", "3a", 0, 0, 0.7407], ["Br", "3a", 0, 0, 0.2373]], "relaxed_in": "r²SCAN+rVV10", "starting_structure": "a calculated one from the Open Quantum Materials Database"}, "values": {"magnetic_order": "ferromagnetic", "kind_of_order_is_decided_in_this_method": false, "net_moment_μB_per_formula_unit": 7.0, "magnetisation_T": 0.68, "site_moments_μB": {"Eu": 6.82, "P": -0.07}, "spin_polarisation_at_fermi_level_percent": 97, "whole_band_gap_of_the_insulating_spin_eV": 1.75, "list_of_orders": [{"order": "parallel spins", "energy_meV_per_magnetic_atom": 0}, {"order": "spins opposed in none of the Eu–Eu pairs at 4.37 Å and all at 7.67 Å", "energy_meV_per_magnetic_atom": 2.4}, {"order": "spins opposed in 2/3 of the Eu–Eu pairs at 4.37 Å and 2/3 at 7.67 Å", "energy_meV_per_magnetic_atom": 11.5}, {"order": "spins opposed in 2/3 of the Eu–Eu pairs at 4.37 Å and half at 7.67 Å", "energy_meV_per_magnetic_atom": 11.7}]}, "ground_state": {"method": "r²SCAN+rVV10", "program": "dft", "energy_above_hull_meV_per_atom": 9}, "notes_on_the_results": {"notes": ["By their coarse meshes of k-points, the list's energies can be several meV off.", "The magnetic order is undecided, since the lowest states are too close to rank with confidence. One of them has opposed spins and no net moment, and the values are for another.", "This is the lowest state found from five collinear starts. The list's distances and energies, per Eu, are from rougher runs with fewer k-points, on the structure relaxed from parallel spins. With the full k-points, and relaxed only where that promised a gain, the best other state lies 2.3 meV per Eu higher. The list leaves out further states, from +11.9 up.", "It is a half-metal, with its gap in the minority spin. r²SCAN puts europium's filled 4f states too high, which often closes a gap, and then makes its magnetic order and spin polarisation unreliable. In that functional the crystal's electrons nearly fill whole bands, so the real one may well be a semiconductor.", "r²SCAN+rVV10 can choose the wrong magnetic order in a metal."]}}